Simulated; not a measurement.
{"formula": "Sr2Bi2O7", "space_group": "Imma", "property": "point defect", "of": {"defect": "Bi vacancy", "site": ["Bi", "4d", 0.25, 0.25, 0.75]}, "method": {"name": "r²SCAN supercell at one k-point, searched from several starting structures in PBEsol, corrected for its size, and set against HSE06's band edges", "program": "VASP 6.6.1, with our DFT code for the band edges and the permittivity, and pydefect 0.10.1 for the correction"}, "notes": ["At a charge of −3 or above, the vacancy's holes can bond the anions around it in many ways. So further starting structures brought those anions together, or moved one towards the empty site. The most promising new structures, if any, were also relaxed in r²SCAN, and count where it finds them clearly lower. A still lower one isn't ruled out.", "Each charge's spin was chosen at a k-point that splits degenerate levels, and in PBEsol unless another came close there, so a higher one may be the true one. Only the nearest neighbours are listed, so longer bonds may be left out."], "caution": "Some of these results are doubtful; see the notes after them.", "values": {"host_band_gap_eV": 1.67, "stable_charges": [3, 2, 1], "further_charges_may_be_stable": true, "transition_levels": [{"charges": "+3/+2", "above_valence_band_eV": 1.49, "below_conduction_band_eV": 0.18}, {"charges": "+2/+1", "above_valence_band_eV": null, "below_conduction_band_eV": null}], "formation_energy_with_fermi_level_at_valence_band_top_eV": {"+3": 0.91, "+2": 2.4, "+1": null}, "formation_energy_with_fermi_level_in_mid_gap_eV": 3.41, "growth_for_these_energies": {"chemical_potentials_from_elements_at_0_K_eV": {"Bi": -2.4}, "in_equilibrium_with": ["solid Sr₄Bi₂O₉ (structure by analogy)", "solid SrBiO₃ from the Materials Project"]}, "opposite_growth": {"chemical_potentials_from_elements_at_0_K_eV": {"Bi": -2.34}, "in_equilibrium_with": ["solid SrBiO₃ from the Materials Project", "solid SrBi₂O₄ from the Materials Project"], "adds_to_formation_energy_eV": 0.07}, "unpaired_electrons": {"+3": 2, "+2": 1}, "capture_of_a_carrier": {"charge_before": 2, "captures": "hole", "zero_phonon_line_eV": 1.49, "relaxation_energy_eV": 0.77, "mean_phonon_energy_meV": null, "huang_rhys_factor": null, "classical_barrier_to_nonradiative_capture_eV": null, "emission_peak_if_radiative_eV": 0.72, "emission_width_at_300_K_eV": 0.53}}, "structure": {"cell": {"a": 7.814, "b": 10.811, "c": 7.892}, "sites": [["Sr", "4a", 0, 0, 0], ["Sr", "4c", 0.25, 0.25, 0.25], ["Bi", "4b", 0, 0, 0.5], ["Bi", "4d", 0.25, 0.25, 0.75], ["O", "4e", 0, 0.25, 0.8526], ["O", "8h", 0, 0.0949, 0.2747], ["O", "16j", 0.2115, 0.1185, 0.5599]], "relaxed_in": "r²SCAN", "starting_structure": "a guess, made by putting other elements into another crystal's structure, and relaxing or resizing it with learned potentials"}, "ground_state": {"method": "r²SCAN", "program": "our DFT code", "energy_above_hull_meV_per_atom": 0, "magnetic_order": "none"}, "notes_on_the_results": {"notes": ["Charges from +3 to −5 were calculated, in a supercell of 88 atoms whose images lie 11.1 Å apart. There, at one mean-value k-point, away from Γ, VASP relaxed 76 defect structures with PBEsol, and then, with r²SCAN, the best at each charge that the defect held. A relaxation stops, often at its first step in the second functional, once it is predicted to gain under 4 meV more in the first or 8 meV in the second, and that gain is counted. One that runs out of steps may have up to 50 meV left. The size correction (after Kumagai and Oba) uses a static permittivity of 15 to 24 by axis. Of two sites it is on the one that is lowest at a charge of −5, by 1.06 eV in PBEsol. Its other charges were started only there, and on another site its levels may differ.", "Aligned by the mean electrostatic potential, HSE06's valence-band top lies 0.79 eV below r²SCAN's, and its conduction-band bottom 0.14 eV above r²SCAN's, whose gap is 0.74 eV with the supercell's settings. These values leave out spin–orbit coupling, which widens the ground state's gap by 0.04 eV. Unless it is said below, a deep level stays put while those edges move, so its depth changes by that edge's shift.", "The level (+2/+1) isn't given: a further electron may well be held like the one before it, but this method can't show how deeply. It isn't known whether the defect can turn negative.", "At a charge of +2, with one unpaired electron and 75% of the atoms' spin on two O, one O atom nearby moves 1.6 Å, and then has 2 O at 1.42 Å, while 3 other O atoms move 0.9 to 1.5 Å, and 5 atoms have between them formed 3 O–O bonds of 1.31 to 1.43 Å. At a charge of +3, with two unpaired electrons and 75% of the atoms' spin on two O, one O atom nearby moves 1.8 Å, and then has 2 O at 1.42 Å, while one other O atom moves 1.2 Å towards the site, and 5 atoms have between them formed 3 O–O bonds of 1.26 to 1.42 Å.", "At a charge of −1 it or the atoms near it can rearrange, but the best such structure that was found misses being stable by 0.75 eV where it comes nearest: one O atom nearby moves 1.7 Å, and then has 2 O at 1.38 to 1.47 Å.", "By these energies the crystal can't form from O₂ at 1000 K and 1 bar (−1.10 eV for O), so the growth that needs the least of that gas is taken, whether or not it is the best.", "At a charge of +2 the defect can capture a hole from the valence-band top, which frees 1.49 eV. The atoms then rearrange, by 15.9 amu^½ Å in mass-weighted distance, and give 0.77 eV to phonons, so the emission peaks at 0.72 eV. Of that relaxation, 0.22 eV is the correction for the cell's size, mostly for the ions' polarisation beyond it. The motion and its forces are only those within the cell. An atom moves by 1.5 Å or more, so that distance is too long if a like site lies nearer. By the forces that set off that motion, the phonons' mean energy is 48 meV, and so the Huang–Rhys factor is 16. That makes the band 0.45 eV wide at half its height in the cold, and 0.53 eV at 300 K. The two states' parabolas cross 0.17 eV up, which is the classical barrier to capture without light. Any error in HSE06's gap passes into these energies. One pair of parabolas doesn't describe so long a move, so the phonons' energy, the Huang–Rhys factor and the barrier can't be trusted. The hole is taken from its band's edge, though by this method it first traps itself in this crystal, by 0.34 eV, which would lower the zero-phonon line by as much. In our tests in GaN, this method's emission peaks were 0.15 to 0.9 eV too low.", "These further numbers aren't settled. By r²SCAN's own states, at +3, +2, +1, 0, −1, −2, −3, −4 and −5, (+2/+1) lies 0.23 eV inside the conduction band, and (+1/0) lies 0.37 eV inside the conduction band.", "Whether a charge more negative than +1 is stable isn't known, since that turns on an energy that this method can't give.", "These numbers aren't settled, and are only for information. With the Fermi level at the valence-band top, the formation energy came out at 4.02 eV or less at a charge of +1, 5.67 eV or less at 0, 8.10 eV at −1, 10.06 eV at −2, 12.49 eV at −3, 15.69 eV at −4 and 17.84 eV at −5. A bound isn't a run's energy, but that of the next charge with a weakly bound carrier added.", "The remaining notes are on the crystal's structure and ground state.", "At its size, the gap in r²SCAN is typically 20 to 40% too narrow, by our tests, and can be under half the real one."], "on_the_method": {"known_error": "This sort of defect wasn't checked systematically, but donors' levels deeper than 0.1 eV were 0.4 eV from measured ones on average, and anion vacancies' 0.6 eV; formation energies were 0.5 eV off for Schottky and Frenkel pairs, nearly all in halides, and a like calculation of neutral oxygen vacancies was 0.8 eV off."}}, "run_times": {"this_property": ["Our DFT code, r²SCAN single point (22 atoms, 3×3×3 k-mesh): 12 s on 4 vCPUs (AMD EPYC).", "Our DFT code, HSE06 single point with band energies (22 atoms, 48 k-points, bands at 3 k-points): 16 min on 16 vCPUs (AMD EPYC).", "Our DFT code, r²SCAN single point with band energies (22 atoms, 4×4×4 k-mesh, bands at 4 k-points): 23 s on 4 vCPUs (AMD EPYC).", "Our DFT code, r²SCAN DFPT Γ-point phonons, permittivity and Born charges with their ground state (22 atoms, 4×4×4 k-mesh, further k-points of its own for the field's response): 2.1 min on 16 vCPUs (AMD EPYC).", "pydefect, finite-size charge corrections, 90 runs: 1 to 5 s each on 4 vCPUs, summing to 3.5 min.", "Its runs, timed or not, include those on the perfect crystal, and any on an element, but not those behind its hull of competing phases."]}}